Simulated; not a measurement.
{"formula": "BaIr4Si4", "space_group": "I4/m", "property": "electric field gradients and quadrupole couplings", "method": {"name": "r²SCAN", "program": "dft", "known_error": "These runs use's own PAW data, which differ from the ground state's."}, "notes": ["The gradients are for atoms at rest. Vzz is the tensor's principal value of largest size. A coupling is the size of eQVzz/h, for the isotope's tabulated quadrupole moment Q (Stone, IAEA, INDC(NDS)-0833, 2021).", "Spin–orbit coupling is left out, which can move the gradients at and beside Ir. In our tests it moved some heavy elements' by next to nothing, and Bi's in Bi₂Se₃ by over half."], "caution": "Some of these results are doubtful; see the notes after them.", "values": {"sites": {"Ba": {"Vzz_1e21_V_per_m2": 6.34, "asymmetry": 0.0, "isotope": "137Ba", "quadrupole_coupling_size_MHz": 36.2, "highest_NQR_line_MHz": 18.1}, "Ir": {"Vzz_1e21_V_per_m2": 13.7, "asymmetry": 0.45, "Vzz_axis": "at right angles to c", "isotope": "191Ir", "quadrupole_coupling_size_MHz": 271, "highest_NQR_line_MHz": 140}, "Si": {"Vzz_1e21_V_per_m2": 4.72, "asymmetry": 0.82}}}, "structure": {"cell": {"a": 8.825, "c": 4.076}, "sites": [["Ba", "2a", 0, 0, 0], ["Ir", "8h", 0.148, 0.4138, 0], ["Si", "8h", 0.2228, 0.6676, 0]], "relaxed_in": "r²SCAN", "starting_structure": "a calculated one from the Alexandria database"}, "ground_state": {"method": "r²SCAN", "program": "dft", "energy_above_hull_meV_per_atom": 30, "magnetic_order": "none"}, "notes_on_the_results": {"notes": ["By Löwdin's projections in the DFT code, Ir's d orbitals hold 8.12 electrons, and dxy + dx²−y² − (dxz + dyz)/2 − dz² is −0.05, with z along the axis of Vzz. These counts move charge from anions to cations, so they compare only between sites with like neighbours, and to about 0.03 electron. A positive imbalance makes Vzz more positive, but uneven p orbitals, which aren't counted, often outweigh it.", "The gradient at Ir is less sure than the known error says.", "At Ba and Si, a coarser mesh of k-points may change the gradient by up to a quarter, or by 0.04 × 10²¹ V/m² where it is small.", "Where the asymmetry is near 1, Vzz's sign and axis say little."]}, "run_times": {"this_property": ["r²SCAN single point with electric field gradients (9 atoms, 2,560 k-points): 3.0 min on 4 vCPUs (Intel Xeon).", "r²SCAN single point with electric field gradients on a coarser k-mesh as a check (9 atoms, 1,296 k-points): 30 s on 4 vCPUs (Intel Xeon).", "r²SCAN single point (9 atoms, 648 k-points): 19 s on 4 vCPUs (AMD EPYC).", "Together these used 15 vCPU-minutes."]}}